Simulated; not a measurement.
{"formula": "Li2CuP2O7", "space_group": "C2/c", "property": "orbital make-up of the electronic states", "method": {"name": "r²SCAN+U (U = 3 eV on Cu), with Löwdin's projections of the states", "program": "our DFT code", "known_error": "In our tests on eleven compounds of Cr to Ni, VASP's U, which acts on other orbitals than our DFT code's, gave the d states 1 to 9 points more of the valence edge, in one made the lowest empty state another band's, and moved the d states' centre up by up to 0.4 eV and the anion's p down by up to 0.6 in the five where those were compared, while another choice of orbitals often changes a share by 10 to 60% of itself."}, "notes": ["Our DFT code projects the states on free atoms' orbitals, made orthogonal by Löwdin's method, and our own script averages over energy, so counts and shares are approximate.", "A shell's centre is the mean energy of the middle 80% of its filled states, over all its element's atoms, and its marks are the means around their 10% and 90% points. Its count includes its share of the bonds, so a formally empty shell has one too.", "What a shell has below the lowest energy that is counted, as in the 2s bands of N, O and F, is left out, so its count can be short.", "Energies are from the valence-band top, and states are counted down to −12 eV. A shell may have gaps between its marks, so its centre is a mean and needn't be a level. Weight in a distant band can pull a mark far out, and the centre too.", "The U lowers the filled states of the shell that it acts on and raises the empty ones, so these figures depend on its size.", "The shares of the highest filled and the lowest empty state are means over any states that are degenerate with them. Those within 0.3 eV can differ, since a flatter band nearby can outweigh that state.", "The rest of the states lies in shells that aren't named, such as most elements' outer s, or in no orbital, as between the atoms. Most metals' empty p shells aren't projected on, so their neighbours' counts and shares take in part of that weight.", "The remaining notes are on the crystal's structure and ground state.", "In our tests on ten oxides and oxychlorides of divalent Cu, the gap in r²SCAN with a U missed measured ones by 0.4 eV on average, and was from 1.0 too narrow to 0.4 too wide.", "r²SCAN+U can choose the wrong magnetic order, or give one to a crystal that really has none."], "caution": "The crystal's structure or ground state is in some doubt; see the notes after the results.", "structure": {"cell": {"a": 15.31, "b": 4.875, "c": 8.63, "beta": 114.61}, "sites": [["Li", "8f", 0.1887, 0.141, 0.0511], ["Cu", "4a", 0, 0, 0], ["P", "8f", 0.1013, 0.3676, 0.3135], ["O", "4e", 0, 0.532, 0.25], ["O", "8f", 0.0989, 0.1542, 0.4416], ["O", "8f", 0.1021, 0.2292, 0.1548], ["O", "8f", 0.1793, 0.424, 0.8876]], "relaxed_in": "r²SCAN+U (U = 3 eV on Cu)", "starting_structure": "a calculated one from the Materials Project"}, "values": {"filled_shells": {"Cu 3d": {"electrons_per_atom": 9.2, "centre_eV": -3.15, "lower_mark_eV": -5.4, "upper_mark_eV": -1.4}, "P 3p": {"electrons_per_atom": 1.1, "centre_eV": -5.27, "lower_mark_eV": -8.4, "upper_mark_eV": -2.2}, "O 2p": {"electrons_per_atom": 5.1, "centre_eV": -2.96, "lower_mark_eV": -6.7, "upper_mark_eV": -0.7}}, "shares_within_0.3_eV_of_the_valence_band_top_percent": {"O 2p": 85, "Cu 3d": 13, "the rest": 2}, "shares_within_0.3_eV_of_the_conduction_band_bottom_percent": {"Cu 3d": 68, "O 2p": 24, "P 3p": 1, "the rest": 6}, "shares_of_the_highest_filled_state_percent": {"O 2p": 84, "Cu 3d": 13, "the rest": 2}, "shares_of_the_lowest_empty_state_percent": {"Cu 3d": 69, "O 2p": 22, "P 3p": 2, "the rest": 7}}, "ground_state": {"method": "r²SCAN+U", "program": "our DFT code", "energy_above_hull_meV_per_atom": 0, "magnetic_order": "antiferromagnetic"}, "notes_on_the_results": {"notes": ["The remaining notes are on the crystal's structure and ground state.", "Learned potentials relaxed some other structures of this formula and put them higher, and DFT didn't calculate them, so one may still be lower.", "The electrons with a U may settle in several states, and this is the lowest that a search found in this cell."]}, "run_times": {"this_property": ["Our DFT code, r²SCAN+U single point with density of states (24 atoms, 144 k-points, 1,008-point k-mesh for the density of states, spin-polarised): 3.4 min on 16 vCPUs (AMD EPYC)."]}}